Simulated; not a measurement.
{"formula": "Y2CoNiZn", "space_group": "Imm2", "property": "Bader charges", "method": {"name": "r²SCAN, with Bader's analysis of the density", "program": "our DFT code", "known_error": "In our tests on over 100 crystals, our DFT code's and VASP's mean charges of an element differed by 0.01 e in the median, and by about 0.3 e at most, in perchlorates, where our DFT code's match a calculation with all the electrons."}, "notes": ["A Bader charge is not an oxidation state: in a salt it's usually smaller, and in an alloy it also counts how the atoms share the space.", "Our own script averages the atoms' charges, and gives any maximum of the density on a bond between two like atoms of a non-metal or metalloid to those atoms.", "Electrons between the atoms, as in an electride, count as an atom's unless the density has a maximum there.", "The remaining notes are on the crystal's structure and ground state.", "r²SCAN puts the magnetic metals Cr, Fe and Co too low in energy beside many of their compounds, so one that has been made can seem unstable, most of all where that element is among its competing phases."], "caution": "The crystal's structure or ground state is in some doubt; see the notes after the results.", "structure": {"cell": {"a": 4.237, "b": 8.135, "c": 5.339}, "sites": [["Y", "4d", 0, 0.2917, 0], ["Co", "2a", 0, 0, 0.2939], ["Ni", "2a", 0, 0, 0.7275], ["Zn", "2b", 0, 0.5, 0.5056]], "relaxed_in": "r²SCAN", "starting_structure": "a calculated one from the Open Quantum Materials Database"}, "values": {"mean_charges_e": {"Y": 1.49, "Co": -1.13, "Ni": -1.2, "Zn": -0.64}, "mean_basin_volumes_Å3": {"Y": 16.2, "Co": 20.1, "Ni": 19.8, "Zn": 19.6}}, "ground_state": {"method": "r²SCAN", "program": "our DFT code", "energy_above_hull_meV_per_atom": 41, "magnetic_order": "antiferromagnetic"}, "notes_on_the_results": {"notes": ["The remaining notes are on the crystal's structure and ground state.", "Only some starts reach its moments, and DFT often gives such a metal moments that the real one lacks, so this one's may not be real.", "A non-collinear magnetic order, of which none was calculated, is likely to be lower."]}, "run_times": {"this_property": ["Our DFT code, r²SCAN single point with Bader charges (10 atoms, 540 k-points, spin-polarised): 85 s on 16 vCPUs (AMD EPYC)."]}}